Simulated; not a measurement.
{"formula": "BaSnTeO6", "space_group": "P-31c", "property": "lattice thermal conductivity", "of": {"temperature_K": 600}, "method": {"name": "the phonons' Boltzmann equation with three-phonon, four-phonon and isotope scattering, and wave-like tunnelling between branches, on forces from r²SCAN", "program": "The DFT code, phono3py 4.13 and FourPhonon 1.3, with our own scripts for the force constants", "known_error": "In our test of r²SCAN near 300 K on 44 crystals that are bonded in three dimensions, it lay typically 13% above single crystals' measured values and 50% above polycrystals', and one in ten was off by a factor of 2."}, "notes": ["The crystal is taken as perfectly ordered, and any mixing of its elements on one kind of site, as in a solid solution, would usually lower the conductivity, and greatly if their masses differ widely.", "The conductivity is a mean over directions, for the perfect lattice as it is at 0 K, whether or not that survives to this temperature.", "The force constants were fitted to the forces in 78 randomly displaced supercells, with Born charges found by perturbation theory with r²SCAN.", "The strongest bonds set the cubic forces' share, which says little of a loosely held atom.", "The carriers' medians are weighted by the heat that each mode carries, and that of the free path needn't be the product of the other two. These medians follow whichever modes still carry the heat, so more scattering can raise them.", "The carriers' speed along a direction is only its part that way, and the figures that name no direction are of the mean.", "Branches are counted from the lowest at each wavevector.", "The phonons' mesh has 405 wavevectors, and a listed mode's share of the heat is that of all its equivalent wavevectors together. The modes nearest Γ also stand for the longer waves that the mesh misses, so their shares, and those of the lowest frequencies, depend on the mesh.", "Tunnelling between branches is in the conductivity, and is left out of the shares of the heat and of the medians.", "Wavevectors q are in the reciprocal axes of the conventional cell.", "The values leave out spin–orbit coupling.", "The remaining notes are on the crystal's structure and ground state.", "The gap in r²SCAN is typically 20 to 30% too narrow, by our tests."], "caution": "Some of these results are doubtful; see the notes after them.", "values": {"conductivity_W_per_m_K": 3.1, "conductivity_by_axis_W_per_m_K": {"a": 3.8, "b": 3.8, "c": 1.8}, "isotopically_pure_conductivity_W_per_m_K": 3.2, "conductivity_in_100_nm_grains_W_per_m_K": 2.7, "conductivity_by_axis_within_one_100_nm_grain_W_per_m_K": {"a": 3.3, "b": 3.3, "c": 1.5}, "frequency_below_which_heat_is_carried_in_100_nm_grains_cm-1": {"50%": 69, "90%": 250}, "percent_of_heat_by_the_lowest_three_branches_in_100_nm_grains": 39, "lattice_thermal_diffusivity_mm2_per_s": 1.3, "isochoric_heat_capacity_MJ_per_m3_K": 2.4, "heat_carriers": {"median_free_path_nm": 13, "median_speed_km_per_s": 2.5, "median_lifetime_ps": 5.5, "percent_of_heat_capacity_that_carries_half_the_heat": 2.5}, "heat_carriers_along_the_best_direction": {"median_speed_km_per_s": 2.0, "median_lifetime_ps": 5.4, "percent_of_heat_capacity_that_carries_half_the_heat": 1.5}, "heat_carriers_along_the_worst_direction": {"median_speed_km_per_s": 1.8, "median_lifetime_ps": 6.6, "percent_of_heat_capacity_that_carries_half_the_heat": 0.61}, "frequency_below_which_heat_is_carried_cm-1": {"50%": 63, "90%": 237}, "percent_of_heat_by_frequency_cm-1": {"0 to 50": 30, "50 to 100": 44, "100 to 150": 9, "150 to 200": 5, "200 to 250": 3, "250 to 300": 4, "over 300": 4}, "percent_of_heat_by_branch": {"1": 14, "2": 15, "3": 15, "4": 11, "5": 8, "6": 6, "7 to 54": 30}, "modes_that_carry_the_most_heat": [{"branch": 3, "at": "q = (1/9, 0, 0)", "equivalent_wavevectors": 6, "frequency_cm-1": 48, "speed_km_per_s": 5.7, "lifetime_ps": 13, "percent_of_heat": 6.4}, {"branch": 4, "at": "q = (1/9, 0, 1/5)", "equivalent_wavevectors": 12, "frequency_cm-1": 52, "speed_km_per_s": 5.2, "lifetime_ps": 6.5, "percent_of_heat": 4.2}, {"branch": 2, "at": "q = (1/9, 0, 1/5)", "equivalent_wavevectors": 12, "frequency_cm-1": 28, "speed_km_per_s": 3.1, "lifetime_ps": 12, "percent_of_heat": 2.8}, {"branch": 1, "at": "q = (1/9, 0, 1/5)", "equivalent_wavevectors": 12, "frequency_cm-1": 25, "speed_km_per_s": 2.8, "lifetime_ps": 15, "percent_of_heat": 2.8}, {"branch": 3, "at": "q = (0, 0, 1/5)", "equivalent_wavevectors": 2, "frequency_cm-1": 25, "speed_km_per_s": 4.2, "lifetime_ps": 40, "percent_of_heat": 2.5}, {"branch": 5, "at": "q = (1/9, 0, 2/5)", "equivalent_wavevectors": 12, "frequency_cm-1": 62, "speed_km_per_s": 4.2, "lifetime_ps": 5.0, "percent_of_heat": 1.6}, {"branch": 2, "at": "q = (1/9, 0, 2/5)", "equivalent_wavevectors": 12, "frequency_cm-1": 39, "speed_km_per_s": 2.7, "lifetime_ps": 11, "percent_of_heat": 1.4}, {"branch": 1, "at": "q = (1/9, 0, 2/5)", "equivalent_wavevectors": 12, "frequency_cm-1": 33, "speed_km_per_s": 2.7, "lifetime_ps": 9.2, "percent_of_heat": 1.3}], "heat_capacity_weighted_anharmonic_linewidth_percent_of_frequency": 2.4, "cubic_forces_at_classical_thermal_displacements_percent_of_harmonic": 18, "four_phonon_percent_of_heat_carrying_phonons_scattering": 11, "tunnelling_percent_of_conductivity": 10}, "structure": {"cell": {"a": 5.353, "c": 11.553}, "sites": [["Ba", "2b", 0, 0, 0], ["Sn", "2c", "1/3", "2/3", 0.25], ["Te", "2d", "2/3", "1/3", 0.25], ["O", "12i", 0.0185, 0.3924, 0.6536]], "relaxed_in": "r²SCAN", "starting_structure": "a calculated one from the Alexandria database"}, "ground_state": {"method": "r²SCAN", "program": "dft", "energy_above_hull_meV_per_atom": 0, "magnetic_order": "none"}, "notes_on_the_results": {"notes": ["The conductivity would be 12% higher without four-phonon scattering, and unchanged in the relaxation-time approximation.", "Our own correction for the longest sound waves, which phono3py's mesh samples poorly, gives 8% of the conductivity.", "The grains' walls are taken to scatter every phonon. The conductivity in grains includes 0.32 W/(m K) of tunnelling, which was calculated again with the walls' scattering added to the modes' widths. The values by axis within one grain include tunnelling.", "Tunnelling isn't calculated again for the mean values without four-phonon scattering and with one isotope of each element, but is held at 0.32 W/(m K).", "By the fitted force constants, the lowest optical mode at Γ is 55 cm⁻¹, moving the atoms mostly perpendicular to c, with 37% of its kinetic energy on Te, 35% on Sn and 28% on O; and the lowest mode of the waves that double the cell, at A, is 34 cm⁻¹, moving the atoms mostly perpendicular to c, with 28% of its kinetic energy on Te, 26% on Sn, 26% on Ba and 21% on O. Under 40 cm⁻¹ the fit can be off by tens of cm⁻¹, and can hide a weak instability. A mode can be low because its atoms are heavy, so these shares needn't show which atom is held most loosely.", "A separate calculation of its harmonic spectrum, by frozen waves, found no imaginary mode at its own wavevectors."]}, "run_times": {"this_property": ["Drawing of randomly displaced supercells: 2 s on 4 vCPUs (Intel Xeon).", "r²SCAN single point, 62 runs: from 5 s (72 atoms, 4 k-points) to 27 s (72 atoms, 6 k-points) on 16 vCPUs (AMD EPYC), summing to 12 min.", "r²SCAN single point, 20 runs: from 16 s (54 atoms, 3 k-points) to 34 s (72 atoms, 3 k-points) on 4 vCPUs (AMD EPYC), summing to 8.5 min.", "r²SCAN DFPT permittivity and Born charges with their ground state (18 atoms, 48 k-points, further k-points of its own for the field's response): 36 s on 16 vCPUs (AMD EPYC).", "phono3py and FourPhonon, phonon Boltzmann transport with three-phonon scattering and randomly sampled four-phonon processes, after a fit of force constants to given forces (18 atoms, 405 three-phonon q-points): 4.2 min on 16 vCPUs (AMD EPYC).", "Together these used 5.0 vCPU-hours."]}}